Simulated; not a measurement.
{"formula": "La3Ga5SiO14", "space_group": "P3", "property": "electric field gradients and quadrupole couplings", "method": {"name": "r²SCAN", "program": "dft", "known_error": "In our tests on 74 crystals, 83 quadrupole couplings of various elements lay typically 10% from the measured ones, and within 25% four times in five, though small ones can be far off."}, "notes": ["The gradients are for atoms at rest. Vzz is the tensor's principal value of largest size. A coupling is the size of eQVzz/h, for the isotope's tabulated quadrupole moment Q (Stone, IAEA, INDC(NDS)-0833, 2021). A site's number counts its element's sites in the structure's order.", "The remaining notes are on the crystal's structure and ground state.", "The gap in r²SCAN is typically 20 to 30% too narrow, by our tests."], "caution": "Some of these results are doubtful; see the notes after them.", "values": {"sites": {"La": {"Vzz_1e21_V_per_m2": -12.6, "asymmetry": 0.39, "isotope": "139La", "quadrupole_coupling_size_MHz": 62.8, "highest_NQR_line_MHz": 13.3}, "Ga1": {"Vzz_1e21_V_per_m2": -3.7, "asymmetry": 0.0, "Vzz_axis": "along c (towards a neighbouring O)", "isotope": "69Ga", "quadrupole_coupling_size_MHz": 15.3, "highest_NQR_line_MHz": 7.66}, "Ga2": {"Vzz_1e21_V_per_m2": -1.84, "asymmetry": 0.0, "Vzz_axis": "along c", "isotope": "69Ga", "quadrupole_coupling_size_MHz": 7.62, "highest_NQR_line_MHz": 3.81}, "Ga3": {"Vzz_1e21_V_per_m2": -10.1, "asymmetry": 0.93, "Vzz_axis": "at 22° to its shortest bond (to O)", "isotope": "69Ga", "quadrupole_coupling_size_MHz": 41.6, "highest_NQR_line_MHz": 23.6}, "Si": {"Vzz_1e21_V_per_m2": -2.15, "asymmetry": 0.0}, "O1": {"Vzz_1e21_V_per_m2": 6.11, "asymmetry": 0.0, "isotope": "17O", "quadrupole_coupling_size_MHz": 3.78, "highest_NQR_line_MHz": 1.14}, "O2": {"Vzz_1e21_V_per_m2": 3.84, "asymmetry": 0.0, "isotope": "17O", "quadrupole_coupling_size_MHz": 2.38, "highest_NQR_line_MHz": 0.714}, "O3": {"Vzz_1e21_V_per_m2": 5.65, "asymmetry": 0.7, "isotope": "17O", "quadrupole_coupling_size_MHz": 3.5, "highest_NQR_line_MHz": 0.973}, "O4": {"Vzz_1e21_V_per_m2": 4.82, "asymmetry": 0.44, "isotope": "17O", "quadrupole_coupling_size_MHz": 2.99, "highest_NQR_line_MHz": 0.865}, "O5": {"Vzz_1e21_V_per_m2": 6.29, "asymmetry": 0.8, "isotope": "17O", "quadrupole_coupling_size_MHz": 3.9, "highest_NQR_line_MHz": 1.06}, "O6": {"Vzz_1e21_V_per_m2": 4.04, "asymmetry": 0.69, "isotope": "17O", "quadrupole_coupling_size_MHz": 2.5, "highest_NQR_line_MHz": 0.697}}}, "structure": {"cell": {"a": 8.182, "c": 5.086}, "sites": [["La", "3d", 0.329, 0.0819, 0], ["Ga", "1a", 0, 0, 0.4862], ["Ga", "1b", "1/3", "2/3", 1.0194], ["Ga", "3d", 0.098, 0.6648, 0.5038], ["Si", "1c", "2/3", "1/3", 0.5542], ["O", "1a", 0, 0, 0.8424], ["O", "1c", "2/3", "1/3", 0.2372], ["O", "3d", -0.0067, 0.7928, 0.3346], ["O", "3d", 0.121, 0.5078, 0.2707], ["O", "3d", 0.2122, 0.4378, 0.7992], ["O", "3d", 0.5137, 0.3811, 0.6917]], "relaxed_in": "r²SCAN", "starting_structure": "a calculated one from the Materials Project"}, "ground_state": {"method": "r²SCAN", "program": "dft", "energy_above_hull_meV_per_atom": 1, "magnetic_order": "none"}, "notes_on_the_results": {"notes": ["By Löwdin's projections, Ga1's p orbital along the axis of Vzz holds 0.46 electrons, and the two across it 0.44 each on average; Ga2's p orbital along the axis of Vzz holds 0.43 electrons, and the two across it 0.43 each on average; Ga3's p orbital along the axis of Vzz holds 0.45 electrons, and the two across it 0.42 each on average. These counts move charge from anions to cations, so they compare only between sites with like neighbours, and to about 0.03 electron. In our tests an imbalance of under 0.2 electron followed the gradient poorly.", "Where the asymmetry is near 1, Vzz's sign and axis say little."]}, "run_times": {"this_property": ["r²SCAN single point with electric field gradients (23 atoms, 162 k-points): 14 s on 16 vCPUs (AMD EPYC).", "r²SCAN single point (23 atoms, 162 k-points): 18 s on 16 vCPUs (AMD EPYC).", "Together these used 8.5 vCPU-minutes."]}}